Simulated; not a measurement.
{"formula": "BaNiRhCu", "space_group": "R3m", "property": "orbital make-up of the electronic states", "method": {"name": "r²SCAN, with Löwdin's projections of the states", "program": "our DFT code", "known_error": "In our tests on 61 crystals, our DFT code and VASP agreed within 0.05 eV on a centre and 1 point on a share nine times in ten, but another choice of orbitals often changes a share by 10 to 60% of itself, and typically moves a centre by 0.1 eV, or by 0.3 for an early metal's d and 0.7 for a metal's p."}, "notes": ["Our DFT code projects the states on free atoms' orbitals, made orthogonal by Löwdin's method, and our own script averages over energy, so counts and shares are approximate.", "A shell's centre is the mean energy of the middle 80% of its filled states, over all its element's atoms, and its marks are the means around their 10% and 90% points. Its count includes its share of the bonds, so a formally empty shell has one too.", "Energies are from the Fermi level, and states are counted down to −12 eV, or −17 for Ba 5p. A shell may have gaps between its marks, so its centre is a mean and needn't be a level. Weight in a distant band can pull a mark far out, and the centre too.", "Densities of states are of both spins, and are converged to about 5%, except beside narrow peaks and in dips. Those at the Fermi level are averaged over about 0.1 eV, so beside a steep edge they take in its tail.", "The rest of the states lies in shells that aren't named, such as most elements' outer s, or in no orbital, as between the atoms. Most metals' empty p shells aren't projected on, so their neighbours' counts and shares take in part of that weight.", "The empty d shell of Ba is projected on for the shares, and not for the counts.", "The d shell of Ba is wide enough to take in part of the neighbours' states, so its weight at the Fermi level can be too high.", "These states are calculated without spin–orbit coupling, which would split Ba 5p."], "values": {"filled_shells": {"Ba 5p": {"electrons_per_atom": 6.0, "centre_eV": -13.59, "lower_mark_eV": -13.9, "upper_mark_eV": -13.4}, "Ni 3d": {"electrons_per_atom": 8.9, "centre_eV": -1.56, "lower_mark_eV": -3.3, "upper_mark_eV": -0.4}, "Rh 4d": {"electrons_per_atom": 8.6, "centre_eV": -2.15, "lower_mark_eV": -4.2, "upper_mark_eV": -0.5}, "Cu 3d": {"electrons_per_atom": 9.7, "centre_eV": -2.94, "lower_mark_eV": -4.0, "upper_mark_eV": -1.5}}, "states_at_the_fermi_level_per_eV_per_atom": 0.44, "mean_states_per_eV_per_atom_in_ranges_from_the_fermi_level": {"−1.5 to 0 eV": 1.55, "−0.3 to 0 eV": 0.66, "0 to 0.3 eV": 0.4, "0 to 1.5 eV": 0.58}, "shares_at_the_fermi_level_percent": {"Rh 4d": 37, "Ni 3d": 34, "Cu 3d": 11, "Ba 5d": 5, "the rest": 13}, "states_at_the_fermi_level_per_eV_per_atom_of_its_element": {"Ba 5d": 0.084, "Ni 3d": 0.59, "Rh 4d": 0.65, "Cu 3d": 0.2}}, "structure": {"cell": {"a": 4.236, "c": 16.162}, "sites": [["Ba", "3a", 0, 0, 0], ["Ni", "3a", 0, 0, 0.1823], ["Rh", "3a", 0, 0, 0.5062], ["Cu", "3a", 0, 0, 0.8144]], "relaxed_in": "r²SCAN", "starting_structure": "a calculated one from the Alexandria database"}, "ground_state": {"method": "r²SCAN", "program": "our DFT code", "energy_above_hull_meV_per_atom": 13, "magnetic_order": "none"}, "notes_on_the_results": {"notes": ["Within 1.5 eV of the Fermi level the density of states, per eV and atom and averaged over about 0.1 eV, is highest (2.45) at the lower end of that range. Within 1.5 eV of the Fermi level it is lowest (0.39) at +0.20 eV."]}, "run_times": {"this_property": ["Our DFT code, r²SCAN single point with density of states, 2 runs (4 atoms, 10×10×10 k-mesh, 18×18×18 k-mesh for the density of states): 68 to 74 s each on 4 vCPUs (AMD EPYC).", "Of these, the runs added for the analysis of the shells (methods run: r²SCAN) used 4.5 vCPU-minutes.", "Of these, the runs added for the analysis of the Fermi level (methods run: r²SCAN) used 4.9 vCPU-minutes.", "A calculation may also rest on runs that weren't added for it."]}}